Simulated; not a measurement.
{"formula": "Mg2In2Sn", "space_group": "C2/c", "property": "Mössbauer parameters", "of": {"nucleus": "119Sn"}, "method": {"name": "r²SCAN", "program": "dft", "known_error": "In our tests its isomer shifts missed 27 measured ones by 0.12 mm/s on average, and its splittings were typically a quarter off, and too large for tin(II)."}, "notes": ["The parameters are for atoms at rest. Velocities are for the γ ray of 23.87 keV. The splitting has the sign of eQVzz, for the excited level's tabulated quadrupole moment Q of −132 mb (Stone, IAEA, INDC(NDS)-0833, 2021).", "The isomer shift is against CaSnO₃ or SnO₂, from the density at the nucleus by a straight line that is fitted to the measured shifts of 27 sites. How well it ranks similar crystals hasn't been tested.", "Spin–orbit coupling is left out, which can move the gradients at and beside In and Sn. In our tests it moved some heavy elements' by next to nothing, and Bi's in Bi₂Se₃ by over half."], "structure": {"cell": {"a": 14.506, "b": 5.104, "c": 8.071, "beta": 121.78}, "sites": [["Mg", "8f", 0.0789, 0.1887, 0.1678], ["In", "8f", 0.1822, 0.3101, 0.6099], ["Sn", "4e", 0, 0.6891, 0.25]], "relaxed_in": "r²SCAN", "starting_structure": "a calculated one from the Alexandria database"}, "values": {"sites": {"Sn": {"isomer_shift_mm_per_s": 2.34, "quadrupole_splitting_mm_per_s": -0.8, "Vzz_1e21_V_per_m2": 9.7, "asymmetry": 0.05, "Vzz_axis": "at 76° to its shortest bond (to Mg)"}}}, "ground_state": {"method": "r²SCAN", "program": "dft", "energy_above_hull_meV_per_atom": 111, "magnetic_order": "none"}, "notes_on_the_results": {"notes": ["By Löwdin's projections, Sn's valence shell holds 1.67 s and 3.29 p electrons, of which the p orbital along the axis of Vzz holds 0.92 electrons, and the two across it 1.18 each on average. These counts move charge from anions to cations, so they compare only between sites with like neighbours, and to about 0.03 electron. In our tests such counts followed large changes of a gradient, but not always those of about 10%. In a few test crystals an s electron was worth about +3.6 mm/s of shift, and a p electron −0.4."]}, "run_times": {"this_property": ["r²SCAN single point with electric field gradients, 2 runs (10 atoms): 18 s (1,600 k-points) and 21 s (800 k-points) on 16 vCPUs (AMD EPYC).", "r²SCAN single point (10 atoms, 360 k-points): 15 s on 16 vCPUs (AMD EPYC).", "Together these used 14 vCPU-minutes."]}}